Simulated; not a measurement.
{"formula": "Nb4Au2CN", "space_group": "P-3m1", "property": "Bader charges", "method": {"name": "r²SCAN, with Bader's analysis of the density", "program": "our DFT code", "known_error": "In our tests on over 100 crystals, our DFT code's and VASP's mean charges of an element differed by 0.01 e in the median, and by about 0.3 e at most, in perchlorates, where our DFT code's match a calculation with all the electrons."}, "notes": ["A Bader charge is not an oxidation state: in a salt it's usually smaller, and in an alloy it also counts how the atoms share the space.", "Our own script averages the atoms' charges, and gives any maximum of the density on a bond between two like atoms of a non-metal or metalloid to those atoms.", "Electrons between the atoms, as in an electride, count as an atom's unless the density has a maximum there.", "The values leave out spin–orbit coupling."], "structure": {"cell": {"a": 3.175, "c": 13.621}, "sites": [["Nb", "2d", "1/3", "2/3", 0.0867], ["Nb", "2d", "1/3", "2/3", 0.4171], ["Au", "2d", "1/3", "2/3", 0.7471], ["C", "1a", 0, 0, 0], ["N", "1b", 0, 0, 0.5]], "relaxed_in": "r²SCAN", "starting_structure": "a calculated one from the Open Quantum Materials Database"}, "values": {"mean_charges_e": {"Nb": 1.47, "Au": -1.07, "C": -1.92, "N": -1.8}, "mean_basin_volumes_Å3": {"Nb": 13.0, "Au": 22.8, "C": 11.3, "N": 10.0}}, "ground_state": {"method": "r²SCAN", "program": "our DFT code", "energy_above_hull_meV_per_atom": 62, "magnetic_order": "none"}, "run_times": {"this_property": ["Our DFT code, r²SCAN single point with Bader charges (8 atoms, 972 k-points): 24 s on 4 vCPUs (AMD EPYC)."]}}